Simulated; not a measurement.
{"formula": "Tl2FeSnCl6", "space_group": "P-1", "property": "refractive index and optical absorption", "method": {"name": "r²SCAN+U+rVV10 by independent particles, moved to HSE06's gap, without excitons, local fields, phonons or spin–orbit coupling", "program": "dft", "known_error": "We have no test on magnets, and in our tests on 54 other crystals with direct gaps over 1.2 eV, it missed the refractive index measured below the gap by 3% on average."}, "notes": ["In a magnet one shift for all transitions is crude, and those within an ion's own shell, which colour many such crystals, are missing. If p, d or f levels of Tl form a band edge, spin–orbit coupling mixes them, which can brighten a weak or forbidden transition, though not one that parity forbids, and can shrink the spread between polarisations.", "The onsets share the error of HSE06's gap. In our tests on 44 magnetic insulators of 3d metals, HSE06 missed the measured gap, mostly an edge of absorption, by 0.7 eV on average, and was usually too wide.", "The remaining notes are on the crystal's structure and ground state.", "In our tests on five chlorides and bromides, the gap in r²SCAN with a U was up to 1.5 eV too narrow.", "r²SCAN+U+rVV10 can choose the wrong magnetic order, or give one to a crystal that really has none.", "With a U, an order of the d orbitals can distort a crystal far more than it really does."], "structure": {"cell": {"a": 7.158, "b": 7.184, "c": 7.214, "alpha": 119.17, "beta": 90.97, "gamma": 117.66}, "sites": [["Tl", "2i", 0.2315, 0.4947, 0.7584], ["Fe", "1a", 0, 0, 0], ["Sn", "1f", 0.5, 0, 0.5], ["Cl", "2i", 0.166, 0.9825, 0.6955], ["Cl", "2i", 0.2101, 0.4755, 0.2007], ["Cl", "2i", 0.3133, 0.0415, 0.1904]], "relaxed_in": "r²SCAN+U+rVV10 (U = 2.5 eV on Fe)", "starting_structure": "a calculated one from the Alexandria database"}, "values": {"refractive_index_at_long_wavelengths": 2.07, "electronic_permittivity": 4.3, "refractive_index_at_589_nm": 2.16, "refractive_index_at_589_nm_by_polarisation": {"at 37° from a": 2.14, "at 29° from c": 2.15, "at 56° from a": 2.18}, "birefringence_at_long_wavelengths": 0.033, "birefringence_at_589_nm": 0.037, "abbe_number": 17, "onset_of_direct_absorption_at_1_per_μm_eV": 3.5, "onset_above_band_gap_eV": 0.1, "onset_of_direct_absorption_at_10_per_μm_eV": 3.68, "direct_absorption_at_589_nm_per_μm": 0, "efficiency_of_an_ideal_solar_cell_0.5_μm_thick_by_direct_absorption_percent": 1.2}, "ground_state": {"method": "r²SCAN+U+rVV10", "program": "dft", "energy_above_hull_meV_per_atom": 45, "magnetic_order": "antiferromagnetic"}, "notes_on_the_results": {"notes": ["Every transition is moved up by 0.74 eV, which makes the least direct gap 3.50 eV, as in HSE06. The band gap in HSE06 is 3.40 eV, and without phonons nothing is absorbed between the two.", "The transition across r²SCAN+U+rVV10's least direct gap is weak: its Kane energy 2|p|²/m is 0.43 eV, as a mean over polarisations. The first transition at that point whose mean Kane energy is 1 eV or more lies 1.25 eV higher.", "Some polarisation reaches 1 per μm at 3.50 eV, and at 3.60 eV all of them do, a spread of 0.10 eV. The first polarisation lies at 38° from a and the last at 56° from a, 88° apart.", "Up to 10 eV, the mean ε₂, smoothed by 0.1 eV, has peaks of 1.6 at 3.8 eV and 6.6 at 7.0 eV.", "The remaining notes are on the crystal's structure and ground state.", "The crystal's relaxation began in space group R-3 with 10 atoms in the primitive cell, and didn't keep that symmetry."]}, "run_times": {"this_property": ["HSE06 single point with band energies (20 atoms, 18 k-points, bands at 10 k-points, spin-polarised): 88 s on 32 vCPUs (Intel Xeon).", "r²SCAN+U+rVV10 single point with independent-particle optics (20 atoms, 90 k-points, 206 bands, k·p interpolation between the k-points, spin-polarised): 5.2 min on 16 vCPUs (Intel Xeon).", "r²SCAN+U+rVV10 single point with independent-particle optics (20 atoms, 90 k-points, 1 k-point for the optics, 52 empty bands, spin-polarised): 8.4 min on 16 vCPUs (Intel Xeon).", "Together these used 4.4 vCPU-hours."]}}